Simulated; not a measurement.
{"material": "Cu(001) on RhSi(001) (FeSi structure)", "family": "metal films on silicides and a germanide", "design": {"metal": "Cu(001)", "substrate": "RhSi(001)"}, "interface": "Cu(001) on RhSi(001) (FeSi structure)", "metal_structure": "fcc", "model": "A clean film on a clean face, at 0 K. It is strained to a common cell with at least six of its atoms to a layer, and never to a smaller one or a multiple of that, even where the two lattices match, so it usually meets the face at many different sites. The work of adhesion is the work to part them, or twice the metal's surface energy if that is less. The contact angle follows from it by the Young–Dupré equation.", "method": "r²SCAN+rVV10 with PAW at 450 eV, in the DFT code. The learned potential PET-MAD searched for the face's reconstruction and the film's placing, and DFT relaxed the lowest that it found, with the ceramic's lower half held and the film's outer layers rigid. There is no dipole correction. Each material's crystal and surface energy, and an insulator's band edges, were calculated once beforehand, and aren't among this design's timed runs.", "check_against_measurements": {"summary": "No measurement of wetting was found for these crystals, so the values are unchecked. On insulating oxides and halides, the same method's changes were 0.73 J/m² off, against 0.84 for predicting none.", "properties": {}}, "known_limit": "The work to part is the strained film's, while the metal's surface energy is the unstrained one. The contact angle, the cap on the work of adhesion and any interface energy therefore mix the two, and may be biased where the strain changes the film's area by over 5%, as it does in this cell. The size of that bias wasn't calculated.", "work_of_adhesion_J_per_m2": 2.89, "work_to_part_J_per_m2": 2.89, "work_to_part_before_sides_relax_J_per_m2": 3.2, "work_to_part_by_PET_MAD_J_per_m2": 2.42, "given_back_as_sides_relax_J_per_m2": {"film": 0.21, "ceramic": 0.1}, "contact_angle_degrees": 64, "metal_surface_energy_J_per_m2": 2.02, "ceramic_surface_energy_mean_of_both_faces_J_per_m2": 1.84, "first_layer_above_highest_ceramic_atom_angstrom": 1.76, "first_layer_to_nearest_ceramic_atom": {"Cu–Rh": {"least_angstrom": 2.38, "mean_angstrom": 2.63, "film_atoms": 13, "film_atoms_near_the_least": 9, "near_means_within_angstrom": 0.35}, "Cu–Si": {"least_angstrom": 2.23, "mean_angstrom": 2.52, "film_atoms": 13, "film_atoms_near_the_least": 9, "near_means_within_angstrom": 0.35}}, "in_the_top_angstrom_of_a_cell_of_the_bare_face": "2 Rh and 2 Si", "area_angstrom2": 87.3, "film_principal_strains": [0.0294, 0.0294], "angle_as_laid_between_film_shortest_in_plane_bond_and_face_shortest_repeat_degrees": 33.7, "k_mesh": [3, 3, 1], "crystals": ["RhSi is indexed in P213, with a = 4.672 Å, as DFT relaxed it. It started from the Materials Project's entry mp-1483, which PET-MAD relaxed first."], "structure_relaxed_by_PET_MAD": {"cell_angstrom": [[9.345, 0.0, 0.0], [0.0, 9.345, 0.0], [0.0, 0.0, 25.953]], "elements": ["Rh", "Rh", "Rh", "Rh", "Si", "Si", "Si", "Si", "Si", "Si", "Si", "Si", "Rh", "Rh", "Rh", "Rh", "Rh", "Rh", "Rh", "Rh", "Si", "Si", "Si", "Si", "Si", "Si", "Si", "Si", "Rh", "Rh", "Rh", "Rh", "Rh", "Rh", "Rh", "Rh", "Si", "Si", "Si", "Si", "Si", "Si", "Si", "Si", "Rh", "Rh", "Rh", "Rh", "Rh", "Rh", "Rh", "Rh", "Si", "Si", "Si", "Si", "Si", "Si", "Si", "Si", "Rh", "Rh", "Rh", "Rh", "Cu", "Cu", "Cu", "Cu", "Cu", "Cu", "Cu", "Cu", "Cu", "Cu", "Cu", "Cu", "Cu", "Cu", "Cu", "Cu", "Cu", "Cu", "Cu", "Cu", "Cu", "Cu", "Cu", "Cu", "Cu", "Cu", "Cu", "Cu", "Cu", "Cu", "Cu", "Cu", "Cu", "Cu", "Cu", "Cu", "Cu", "Cu", "Cu", "Cu", "Cu", "Cu", "Cu", "Cu", "Cu", "Cu", "Cu", "Cu", "Cu", "Cu", "Cu", "Cu"], "positions_angstrom": [[0.8, 0.719, 5.5], [0.8, 5.392, 5.5], [5.473, 0.719, 5.5], [5.473, 5.392, 5.5], [1.581, 2.99, 5.532], [1.581, 7.663, 5.532], [6.253, 2.99, 5.532], [6.253, 7.663, 5.532], [3.127, 0.755, 6.176], [3.127, 5.428, 6.176], [7.799, 0.755, 6.176], [7.799, 5.428, 6.176], [3.933, 3.064, 6.316], [3.933, 7.736, 6.316], [8.605, 3.064, 6.316], [8.605, 7.736, 6.316], [1.633, 3.95, 7.76], [1.633, 8.623, 7.76], [6.305, 3.95, 7.76], [6.305, 8.623, 7.76], [0.742, 1.603, 7.733], [0.742, 6.275, 7.733], [5.415, 1.603, 7.733], [5.415, 6.275, 7.733], [3.935, 3.935, 8.598], [3.935, 8.608, 8.598], [8.608, 3.935, 8.598], [8.608, 8.608, 8.598], [3.05, 1.622, 8.622], [3.05, 6.295, 8.622], [7.722, 1.622, 8.622], [7.722, 6.295, 8.622], [0.723, 0.743, 10.066], [0.718, 5.396, 10.081], [5.378, 0.747, 10.054], [5.373, 5.396, 10.06], [1.588, 3.096, 10.117], [1.596, 7.751, 10.09], [6.278, 3.095, 10.096], [6.275, 7.748, 10.069], [3.034, 0.714, 10.911], [3.048, 5.407, 10.979], [7.739, 0.751, 10.916], [7.76, 5.421, 10.962], [3.927, 3.068, 10.951], [3.948, 7.739, 10.911], [8.643, 3.071, 10.987], [8.65, 7.764, 10.92], [1.574, 3.983, 12.5], [1.562, 8.611, 12.425], [6.262, 3.996, 12.395], [6.261, 8.641, 12.341], [0.699, 1.593, 12.61], [0.775, 6.269, 12.617], [5.372, 1.619, 12.472], [5.45, 6.276, 12.485], [3.917, 3.895, 13.234], [4.014, 8.67, 13.111], [8.528, 3.967, 13.371], [8.607, 8.739, 13.169], [3.071, 1.518, 13.202], [3.197, 6.318, 13.255], [7.643, 1.622, 13.203], [7.771, 6.39, 13.189], [9.39, 7.606, 15.088], [10.718, 9.899, 15.023], [8.742, 2.088, 15.343], [10.086, 4.185, 15.187], [11.444, 6.255, 15.43], [12.79, 8.41, 15.268], [14.434, 10.47, 14.956], [12.226, 2.87, 15.27], [13.716, 4.925, 15.24], [14.993, 7.119, 14.884], [7.26, 9.132, 15.092], [15.814, 3.357, 15.059], [7.894, 5.413, 15.391], [7.496, 7.372, 16.857], [8.986, 9.506, 16.893], [6.804, 1.581, 16.86], [8.253, 3.732, 17.029], [9.662, 5.932, 17.004], [11.07, 8.133, 16.956], [12.598, 10.271, 16.863], [10.485, 2.32, 16.96], [11.874, 4.495, 17.015], [13.348, 6.684, 16.942], [14.746, 8.811, 16.869], [14.074, 3.029, 16.89], [15.429, 5.215, 16.946], [9.342, 7.728, 18.672], [10.78, 9.884, 18.672], [8.624, 1.977, 18.672], [10.061, 4.134, 18.672], [11.499, 6.29, 18.672], [12.936, 8.446, 18.672], [14.374, 10.603, 18.672], [12.218, 2.696, 18.672], [13.655, 4.852, 18.672], [15.093, 7.009, 18.672], [7.186, 9.165, 18.672], [15.812, 3.415, 18.672], [7.905, 5.571, 18.672], [7.545, 7.368, 20.453], [8.983, 9.525, 20.453], [6.826, 1.618, 20.453], [8.264, 3.774, 20.453], [9.702, 5.93, 20.453], [11.139, 8.087, 20.453], [12.577, 10.244, 20.453], [10.42, 2.336, 20.453], [11.858, 4.493, 20.453], [13.296, 6.649, 20.453], [14.734, 8.806, 20.453], [14.015, 3.055, 20.453], [15.452, 5.212, 20.453]]}, "structure_relaxed_by_DFT": {"cell_angstrom": [[9.345, 0.0, 0.0], [0.0, 9.345, 0.0], [0.0, 0.0, 25.953]], "elements": ["Rh", "Rh", "Rh", "Rh", "Si", "Si", "Si", "Si", "Si", "Si", "Si", "Si", "Rh", "Rh", "Rh", "Rh", "Rh", "Rh", "Rh", "Rh", "Si", "Si", "Si", "Si", "Si", "Si", "Si", "Si", "Rh", "Rh", "Rh", "Rh", "Rh", "Rh", "Rh", "Rh", "Si", "Si", "Si", "Si", "Si", "Si", "Si", "Si", "Rh", "Rh", "Rh", "Rh", "Rh", "Rh", "Rh", "Rh", "Si", "Si", "Si", "Si", "Si", "Si", "Si", "Si", "Rh", "Rh", "Rh", "Rh", "Cu", "Cu", "Cu", "Cu", "Cu", "Cu", "Cu", "Cu", "Cu", "Cu", "Cu", "Cu", "Cu", "Cu", "Cu", "Cu", "Cu", "Cu", "Cu", "Cu", "Cu", "Cu", "Cu", "Cu", "Cu", "Cu", "Cu", "Cu", "Cu", "Cu", "Cu", "Cu", "Cu", "Cu", "Cu", "Cu", "Cu", "Cu", "Cu", "Cu", "Cu", "Cu", "Cu", "Cu", "Cu", "Cu", "Cu", "Cu", "Cu", "Cu", "Cu", "Cu"], "positions_angstrom": [[0.8, 0.719, 5.5], [0.8, 5.392, 5.5], [5.473, 0.719, 5.5], [5.473, 5.392, 5.5], [1.581, 2.99, 5.532], [1.581, 7.663, 5.532], [6.253, 2.99, 5.532], [6.253, 7.663, 5.532], [3.127, 0.755, 6.176], [3.127, 5.428, 6.176], [7.799, 0.755, 6.176], [7.799, 5.428, 6.176], [3.933, 3.064, 6.316], [3.933, 7.736, 6.316], [8.605, 3.064, 6.316], [8.605, 7.736, 6.316], [1.633, 3.95, 7.76], [1.633, 8.623, 7.76], [6.305, 3.95, 7.76], [6.305, 8.623, 7.76], [0.742, 1.603, 7.733], [0.742, 6.275, 7.733], [5.415, 1.603, 7.733], [5.415, 6.275, 7.733], [3.935, 3.935, 8.598], [3.935, 8.608, 8.598], [8.608, 3.935, 8.598], [8.608, 8.608, 8.598], [3.05, 1.622, 8.622], [3.05, 6.295, 8.622], [7.722, 1.622, 8.622], [7.722, 6.295, 8.622], [0.723, 0.744, 10.058], [0.72, 5.388, 10.068], [5.376, 0.742, 10.044], [5.373, 5.382, 10.047], [1.602, 3.092, 10.136], [1.604, 7.738, 10.099], [6.288, 3.082, 10.104], [6.286, 7.732, 10.072], [3.05, 0.706, 10.9], [3.066, 5.406, 10.965], [7.755, 0.746, 10.897], [7.785, 5.434, 10.956], [3.94, 3.052, 10.954], [3.969, 7.719, 10.899], [8.662, 3.063, 10.992], [8.675, 7.743, 10.912], [1.629, 4.006, 12.486], [1.606, 8.612, 12.393], [6.31, 4.019, 12.361], [6.303, 8.656, 12.297], [0.722, 1.606, 12.573], [0.785, 6.263, 12.638], [5.394, 1.623, 12.448], [5.466, 6.271, 12.439], [3.97, 3.899, 13.224], [4.06, 8.682, 13.086], [8.545, 3.983, 13.346], [8.644, 8.764, 13.139], [3.088, 1.526, 13.19], [3.229, 6.35, 13.248], [7.652, 1.636, 13.18], [7.77, 6.44, 13.195], [9.407, 7.613, 15.044], [10.704, 9.905, 14.956], [8.741, 2.091, 15.294], [10.084, 4.184, 15.141], [11.439, 6.252, 15.365], [12.748, 8.443, 15.2], [14.464, 10.457, 14.903], [12.219, 2.909, 15.21], [13.729, 4.952, 15.201], [14.943, 7.191, 14.778], [7.259, 9.121, 15.026], [15.787, 3.369, 14.977], [7.887, 5.404, 15.333], [7.494, 7.37, 16.767], [8.99, 9.508, 16.818], [6.807, 1.584, 16.776], [8.245, 3.734, 16.944], [9.662, 5.934, 16.926], [11.072, 8.132, 16.889], [12.587, 10.29, 16.777], [10.481, 2.329, 16.884], [11.873, 4.508, 16.946], [13.348, 6.706, 16.85], [14.739, 8.817, 16.795], [14.074, 3.028, 16.808], [15.43, 5.221, 16.882], [9.342, 7.731, 18.572], [10.779, 9.888, 18.572], [8.623, 1.98, 18.572], [10.06, 4.137, 18.572], [11.498, 6.293, 18.572], [12.936, 8.45, 18.572], [14.374, 10.606, 18.572], [12.217, 2.699, 18.572], [13.655, 4.856, 18.572], [15.092, 7.012, 18.572], [7.185, 9.169, 18.572], [15.811, 3.418, 18.572], [7.904, 5.574, 18.572], [7.544, 7.372, 20.353], [8.982, 9.528, 20.353], [6.826, 1.621, 20.353], [8.263, 3.777, 20.353], [9.701, 5.934, 20.353], [11.139, 8.09, 20.353], [12.576, 10.247, 20.353], [10.42, 2.34, 20.353], [11.858, 4.496, 20.353], [13.295, 6.653, 20.353], [14.733, 8.809, 20.353], [14.014, 3.058, 20.353], [15.452, 5.215, 20.353]]}, "run_times": ["search of a film's placings with PET-MAD (116 atoms): 102 s on 16 vCPUs (AMD EPYC).", "r²SCAN+rVV10 relaxation of a slab, 5 runs (52 to 116 atoms): 40 to 283 s each on 16 vCPUs (AMD EPYC)."]}